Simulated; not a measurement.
{"formula": "C3H4BrN3O3Pb", "space_group": "Pna2_1", "property": "orbital make-up of the electronic states", "method": {"name": "r²SCAN+rVV10, with Löwdin's projections of the states", "program": "our DFT code", "known_error": "In our tests on 61 crystals, our DFT code and VASP agreed within 0.05 eV on a centre and 1 point on a share nine times in ten, but another choice of orbitals often changes a share by 10 to 60% of itself, and typically moves a centre by 0.1 eV, or by 0.3 for an early metal's d and 0.7 for a metal's p."}, "notes": ["Our DFT code projects the states on free atoms' orbitals, made orthogonal by Löwdin's method, and our own script averages over energy, so counts and shares are approximate.", "A shell's centre is the mean energy of the middle 80% of its filled states, over all its element's atoms, and its marks are the means around their 10% and 90% points. Its count includes its share of the bonds, so a formally empty shell has one too.", "Energies are from the valence-band top, and states are counted down to −12 eV, or −17 for Pb 6s. A shell may have gaps between its marks, so its centre is a mean and needn't be a level. Weight in a distant band can pull a mark far out, and the centre too.", "The shares of the highest filled and the lowest empty state are means over any states that are degenerate with them. Those within 0.3 eV can differ, since a flatter band nearby can outweigh that state.", "The rest of the states lies in shells that aren't named, such as most elements' outer s, or in no orbital, as between the atoms.", "These states are calculated without spin–orbit coupling, which would split Br 4p and Pb 6p.", "The remaining notes are on the crystal's structure and ground state.", "The gap in r²SCAN+rVV10 is typically 20 to 30% too narrow, by our tests."], "caution": "Some of these results are doubtful; see the notes after them.", "structure": {"cell": {"a": 8.482, "b": 14.982, "c": 5.764}, "sites": [["Pb", "4a", 0.1961, 0.0788, 0], ["C", "4a", 0.0163, 0.2842, 0.0994], ["C", "4a", 0.0476, 0.7454, 0.3719], ["C", "4a", 0.098, 0.824, 0.0791], ["O", "4a", 0.0414, 0.6458, 0.6836], ["O", "4a", 0.0763, 0.4605, 0.5234], ["O", "4a", 0.1198, 0.2351, 0.1909], ["N", "4a", 0.0047, 0.8213, 0.263], ["N", "4a", 0.1609, 0.7014, 0.2633], ["N", "4a", 0.1924, 0.7527, 0.0785], ["H", "4a", 0.0438, 0.4177, 0.4036], ["H", "4a", -0.0213, 0.489, 0.5698], ["H", "4a", 0.1, 0.8744, 0.945], ["H", "4a", 0.2241, 0.2374, 0.4539], ["Br", "4a", 0.1771, -0.0114, 0.5446]], "relaxed_in": "r²SCAN+rVV10", "starting_structure": "a measured one from the Crystallography Open Database"}, "values": {"filled_shells": {"Pb 6s": {"electrons_per_atom": 1.9, "centre_eV": -5.44, "lower_mark_eV": -8.1, "upper_mark_eV": -0.5}, "Pb 6p": {"electrons_per_atom": 1.0, "centre_eV": -2.99, "lower_mark_eV": -6.3, "upper_mark_eV": -1.1}, "C 2p": {"electrons_per_atom": 2.1, "centre_eV": -5.98, "lower_mark_eV": -10.7, "upper_mark_eV": -1.6}, "O 2p": {"electrons_per_atom": 4.8, "centre_eV": -3.6, "lower_mark_eV": -7.5, "upper_mark_eV": -1.3}, "N 2p": {"electrons_per_atom": 3.4, "centre_eV": -5.19, "lower_mark_eV": -10.5, "upper_mark_eV": -1.7}, "H 1s": {"electrons_per_atom": 0.5, "centre_eV": -7.48, "lower_mark_eV": -10.6, "upper_mark_eV": -4.5}, "Br 4p": {"electrons_per_atom": 5.5, "centre_eV": -0.93, "lower_mark_eV": -2.4, "upper_mark_eV": -0.3}}, "shares_within_0.3_eV_of_the_valence_band_top_percent": {"Br 4p": 57, "O 2p": 18, "Pb 6s": 17, "N 2p": 3, "Pb 6p": 2, "C 2p": 1, "the rest": 2}, "shares_within_0.3_eV_of_the_conduction_band_bottom_percent": {"N 2p": 36, "C 2p": 36, "O 2p": 20, "Pb 6p": 4, "Br 4p": 1, "the rest": 4}, "shares_of_the_highest_filled_state_percent": {"Br 4p": 53, "Pb 6s": 20, "O 2p": 20, "N 2p": 4, "Pb 6p": 1, "C 2p": 1, "the rest": 2}, "shares_of_the_lowest_empty_state_percent": {"N 2p": 36, "C 2p": 34, "O 2p": 20, "Pb 6p": 3, "Br 4p": 1, "the rest": 5}}, "ground_state": {"method": "r²SCAN+rVV10", "program": "our DFT code", "energy_above_hull_meV_per_atom": 138, "magnetic_order": "none"}, "notes_on_the_results": {"notes": ["What a shell has below the lowest energy that is counted, as in the 2s bands of N, O and F, is left out, so its count can be short. That limit may run through a band here, so the marks and centres of C 2p, N 2p and H 1s may depend on it."]}, "run_times": {"this_property": ["Our DFT code, r²SCAN+rVV10 single point with density of states (60 atoms, 45 k-points, 280-point k-mesh for the density of states): 4.6 min on 16 vCPUs (AMD EPYC)."]}}